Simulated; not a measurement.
{"formula": "V4O7", "space_group": "P-1", "property": "sound speeds, the Debye temperature, and rough estimates of the thermal conductivity", "method": {"name": "Christoffel's equation for sound, starting from the crystal as relaxed in r²SCAN", "program": "VASP 6.6.1", "in_general": "The elastic constants, from strained cells in the ground state's own method, give the speeds and the Debye temperature. Cahill's model gives the conductivity of a glass, and Slack's formula a rough one for the crystal, with no scattering calculated and the anharmonicity guessed from Poisson's ratio. In our test on 51 measured crystals, with r²SCAN's elastic constants, Slack's was typically off by a factor of 2.6, either way. The ground state's own program gives the stresses. Our own scripts fit the elastic constants to them, and apply the published formulas.", "caveats": ["The ground state's runs didn't search the filling of the open d or f shell, so a state of lower energy, perhaps with a gap, may have been missed."]}, "structure": {"cell": {"a": 5.544, "b": 6.768, "c": 6.973, "alpha": 64.39, "beta": 70.28, "gamma": 75.16}, "sites": [["V", "2i", 0.1917, 0.0968, 0.2555], ["V", "2i", 0.1849, 0.0932, 0.7587], ["V", "2i", 0.2819, 0.626, 0.5871], ["V", "2i", 0.2852, 0.6231, 0.085], ["O", "2i", 0.0247, 0.1719, 0.0204], ["O", "2i", 0.0828, 0.387, 0.2574], ["O", "2i", 0.1739, 0.7761, 0.2976], ["O", "2i", 0.204, 0.9456, 0.5649], ["O", "2i", 0.3535, 0.3321, 0.592], ["O", "2i", 0.402, 0.5328, 0.8385], ["O", "2i", 0.4749, 0.8952, 0.8625]], "relaxed_in": "r²SCAN", "starting_structure": "a measured one from the Crystallography Open Database"}, "values": {"longitudinal_sound_speed_of_a_polycrystal_in_km/s": null, "shear_sound_speed_of_a_polycrystal_in_km/s": null, "Debye_mean_of_the_sound_speeds_in_km/s": null, "highest_sound_speed_in_any_direction_in_km/s": null, "lowest_sound_speed_in_any_direction_in_km/s": null, "acoustic_impedance_of_a_polycrystal_in_MRayl": null, "Debye_temperature_from_the_elastic_constants_in_K": null, "least_lattice_thermal_conductivity_at_300_K_by_Cahill's_model_in_W/(m_K)": null, "lattice_thermal_conductivity_at_300_K_by_Slack's_formula_in_W/(m_K)": null}, "notes_on_the_results": {"notes": ["Sound, from the elastic constants by VASP's r²SCAN: not settled, since a strained cell's calculation failed."]}, "run_times": {"this_calculation": ["The learned potential PET-OMat, finite-difference Hessian to precondition DFT's relaxation, 9 runs (22 atoms): 11 to 19 s each on 4 vCPUs (AMD EPYC), summing to 2.1 min.", "VASP, r²SCAN relaxation in a fixed cell for the elastic constants, unfinished (22 atoms, 576 k-points, spin-polarised): 5.0 h on 32 vCPUs (AMD EPYC).", "Together these used 160 vCPU-hours."]}}